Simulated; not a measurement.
{"formula": "Sr2ScSbO6", "space_group": "P2_1/c", "property": "surface energy and band edges", "of": {"face": "(0 0 1)", "terminations": ["Sr2O2, with 2 O at 1.77 Å beneath it as cut", "2 O, with ScSb at 0.24 Å beneath it as cut"]}, "method": {"name": "r²SCAN on a slab, with HSE06 for the band edges that are marked so", "program": "dft", "known_error": "In our tests on ten faces, ionisation energies were on average 0.4 eV off in HSE06 and 0.8 in r²SCAN, and up to 1.1 and 1.7 too low (MgO), and seven faces' affinities 0.3 and 0.4 eV off on average, and up to 0.9 and 1.2; the surface energy is untested."}, "notes": ["The band edges are the crystal's own, and leave out the face's states in the gap, which either side may hold.", "The cut breaks 18.5 Sr–O (2.58 to 2.87 Å), 3.1 Sb–O (1.98 Å) and 3.1 Sc–O (2.09 Å) bonds per nm², besides 6.2 Sr–O (3.20 to 3.21 Å) contacts, for the two new faces together.", "The slab's two sides differ, so its energy and stress are their means, and any pair of numbers is in the order of the terminations.", "The slab is bare and stoichiometric. A learned potential (PET-OMat) chose its cut and starting positions, from which r²SCAN relaxed it, with its middle held. A reconstruction may have been missed.", "The values leave out spin–orbit coupling.", "The remaining notes are on the crystal's structure and ground state.", "The gap in r²SCAN is typically 20 to 30% too narrow, by our tests."], "caution": "Some of these results are doubtful; see the notes after them.", "structure": {"cell": {"a": 5.7, "b": 5.689, "c": 9.848, "beta": 125.3}, "sites": [["Sr", "4e", 0.254, 0.0167, 0.7503], ["Sc", "2a", 0, 0, 0], ["Sb", "2d", 0.5, 0, 0.5], ["O", "4e", 0.2001, 0.0074, 0.2568], ["O", "4e", 0.2641, 0.7212, 0.0296], ["O", "4e", 0.3098, 0.2333, 0.0297]], "relaxed_in": "r²SCAN", "starting_structure": "a calculated one from the Materials Project", "slab": {"atoms": 60, "thickness_A": 24.1, "surface_cell": {"a": 5.7, "b": 5.69, "gamma": 90.0}}}, "values": {"mean_surface_energy_J_per_m2": 1.32, "ionisation_energy_eV": [4.41, 6.11], "electron_affinity_eV": [-0.13, 1.57], "ionisation_energy_hse06_eV": [5.16, 6.76], "electron_affinity_hse06_eV": [-0.55, 1.06], "filled_surface_states_above_valence_top_eV": 0.6, "empty_surface_states_below_conduction_bottom_eV": 1.63, "mean_tensile_surface_stress_averaged_over_directions_N_per_m": 1.7, "outer_atoms_move_out_from_slab_middle_A": [{"O": 0.01, "Sr": -0.16}, {"O": -0.1}]}, "ground_state": {"method": "r²SCAN", "program": "dft", "energy_above_hull_meV_per_atom": 0, "magnetic_order": "none"}, "notes_on_the_results": {"notes": ["The lowest of the face's empty states lies only 1.50 eV under the lower of the two vacuum levels. If it's on that side, it may reach well outside the face."]}, "run_times": {"this_property": ["The learned potential PET-OMat, first guess at the structure, which DFT may not use (20 atoms): 10 s on 4 vCPUs (Intel Xeon).", "The learned potential PET-OMat, screening and relaxations of candidate slabs, 3 runs (at most 128 atoms): from 83 s (1 face) to 11 min (14 faces) on 16 vCPUs (AMD EPYC), summing to 15 min.", "r²SCAN single point, 6 runs (cell with vacuum): from 11 s (40 atoms, 12 k-points) to 72 s (60 atoms, 12 k-points) on 16 vCPUs, summing to 3.6 min.", "r²SCAN single point, 4 runs (40 atoms, cell with vacuum): from 49 s (6 k-points) to 83 s (12 k-points) on 4 vCPUs (Intel Xeon), summing to 4.2 min.", "r²SCAN single point, 3 runs (20 atoms): from 9 s (48 k-points) to 15 s (60 k-points) on 4 vCPUs (AMD EPYC), summing to 39 s.", "r²SCAN relaxation in a fixed cell, 2 runs (40 atoms, cell with vacuum): 4 s (6 k-points, 7 steps) and 4 s (9 k-points, 6 steps) on one H100 GPU.", "r²SCAN relaxation in a fixed cell, 4 runs (cell with vacuum): from 15 s (60 atoms, 6 k-points, 5 steps) to 43 s (60 atoms, 6 k-points, 8 steps) on 16 vCPUs, summing to 99 s.", "r²SCAN single point with band energies, 3 runs (60 atoms, cell with vacuum): from 44 s (12 k-points, bands at 22 k-points) to 4.3 min (16 k-points, bands at 38 k-points) on 16 vCPUs, summing to 7.0 min.", "r²SCAN single point with band energies, 2 runs (20 atoms, bands at 1 k-point): 13 s (24 k-points) and 16 s (36 k-points) on 4 vCPUs (Intel Xeon).", "HSE06 single point with band energies (20 atoms, 24 k-points, bands at 3 k-points): 23 s on 16 vCPUs (Intel Xeon).", "HSE06 single point, 3 runs (40 atoms, cell with vacuum): from 36 s (9 k-points) to 2.1 min (6 k-points) on 16 vCPUs, summing to 4.6 min.", "Together these used 8.9 vCPU-hours and 9 s of an H100.", "These runs were for 3 cuts of its faces together."]}}